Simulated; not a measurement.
{"material": "amorphous SiO₂/largely crystalline HfO₂ with an oxide layer of 50% Bi and 50% Sc, at 3.6×10¹⁴ cations/cm²", "family": "thinner and thicker dipole layers between amorphous silica and largely crystalline hafnia", "design": {"dopant": "Sc", "codopant": "Bi", "share": 50, "cations": 4}, "added_cations_1e14_per_cm2": {"Bi": 1.81, "Sc": 1.81}, "method": "Learned potentials made this structure. NEP89 quenched the two films, and PET-MAD relaxed them, and then, with every mass set to 25 u, melted the middle of the stack at 5000 K, held it at 3200 K for 4.5 ps, cooled it to 1400 K in 9 ps and then to 100 K, and relaxed it. r²SCAN at 500 eV (PAW, Γ point, dipole correction) then relaxed it for up to 12 steps, towards 0.12 eV/Å. Atoms tagged 0 stayed where the potentials put them, and those tagged 2 moved as one body. The undoped stacks' and crystalline oxides' values were calculated beforehand in the DFT code, with the same PAW files. A threshold shift is the vacuum step of a blank, which is the same stack with a layer of HfO₂, less this stack's. The blank's layer has as many cations as this one. What HSE06 adds to the blank is taken from a blank with eight. No cell was tested for whether bonds still join the silica to the hafnia.", "check_against_measurements": "At this dose the method failed its check. With La, Al and Y, mean shifts from the blank were 0.165 V off, where predicting no shift gives 0.166, though the three came out in the measured order. From the stack with no layer, which wasn't the check's zero, they were 0.05 V off. The measured values were interpolated or scaled from other doses, and the other elements and quantities are unchecked at this one. No measured shift was compared for Bi. Measured with Sc alone, in other stacks: −0.05 V for a whole film of its oxide, with fixed charge taken out (Adachi et al., ECS Transactions 11(4), 157, 2007).", "limits": "There is no silicon channel, gate metal or fixed charge, and the layer was put at the interface by hand. The potentials have no explicit long-range electrostatics. PET-MAD's energies favour large dipoles more than r²SCAN's do, so it probably exaggerates differences between layers. The slab's free faces can set its gap. The melt's height is fixed by an assumed volume for each oxide, which the added thickness mostly repeats.", "note": "This is one small glass. Its step scatters from glass to glass by 0.6 to 1.2 V, depending on the layer, so only the mean of many is a prediction. A state's shares are as the DFT code divides it among the atoms, and another division would give other shares.", "zero_of_the_shifts": "The blank only adds HfO₂ to HfO₂, which should shift nothing, yet its vacuum step lies 0.21 ± 0.05 V from that of the stack with no layer, for an unknown cause. So the zero of these shifts is unsure by about that much, and those from the blank were mostly more negative than the measured ones.", "threshold_shift_of_all_cells_V": {"mean": -0.332, "standard_error": 0.062, "cells": 126, "mean_from_the_stack_with_no_layer": -0.119}, "r2SCAN": {"vacuum_step_hafnia_less_silica_eV": -1.022, "slab_gap_eV": 4.065, "highest_filled_state_shares": {"O": 0.92, "Si": 0.0, "Hf": 0.04, "Sc": 0.01, "Bi": 0.03}, "lowest_empty_state_shares": {"O": 0.34, "Si": 0.0, "Hf": 0.43, "Sc": 0.22, "Bi": 0.01}, "threshold_shift_V": -0.306, "largest_force_left_eV_per_angstrom": 0.081, "dopants": {"Bi": {"effective_coordination_number": 3.19, "oxygen_bond_angstrom": 2.139, "share_of_its_oxygens_on_Si": 0.5, "share_of_its_oxygens_on_Hf": 0.5}, "Sc": {"effective_coordination_number": 4.65, "oxygen_bond_angstrom": 2.075, "share_of_its_oxygens_on_Si": 0.2, "share_of_its_oxygens_on_Hf": 1.0}}, "Si_O_Si_bridges": 41, "oxygens_on_one_Si": 14, "O_O_bonds": 0}, "structure_from_the_learned_potentials": {"cell_angstrom": [10.5, 10.5, 28.0], "elements": "O Si O O Si O O O Si O O O Si Si O O Si O O Si Si Si O O O O O O O Si Si O O Si O Si Si O Si O O O O O O O Si O O Si O Si O Si O Si O O O Si O O O Si O O Si Si O O O O O O Hf O O Hf O Hf O Hf O O Hf O O O O O O Hf O O Hf Hf O O Hf O Hf O O O O O O Hf Hf Hf O Hf O Hf Hf O Hf O O O O Hf O O O Hf Hf O O Hf O O O Hf O O Hf O O O Hf O O O Sc O O Bi Sc O O O O Bi", "tags": "1110100111100111100000000110110111001101000010001111101001101001000010112221222212112121221121211111221121111122211211221122122112221211122212211111111111", "positions_angstrom": [[0.439, 0.1, 12.814], [8.333, 7.904, 15.095], [5.976, 6.157, 9.433], [5.727, 4.44, 7.574], [3.508, 8.986, 11.31], [9.86, 3.636, 6.174], [4.069, 10.345, 7.913], [7.731, 8.079, 10.867], [0.593, 10.233, 11.227], [6.807, 3.698, 9.862], [4.704, 10.089, 11.441], [3.89, 1.062, 5.57], [5.192, 7.603, 6.358], [5.723, 0.61, 12.215], [1.531, 4.06, 9.782], [3.243, 5.755, 9.372], [1.588, 5.637, 9.406], [2.062, 2.992, 5.923], [9.553, 6.292, 6.332], [6.739, 4.906, 8.732], [4.602, 10.347, 6.368], [10.162, 10.208, 6.8], [0.714, 2.523, 8.111], [4.682, 3.587, 5.486], [3.867, 2.398, 7.829], [8.54, 8.157, 13.513], [2.035, 9.585, 10.847], [0.279, 1.008, 6.003], [8.718, 2.001, 9.41], [8.63, 8.73, 9.677], [3.622, 2.554, 6.209], [0.824, 6.34, 10.647], [4.858, 1.933, 12.645], [7.912, 7.234, 12.266], [6.201, 0.14, 6.535], [4.479, 6.776, 9.202], [2.413, 7.206, 13.713], [0.457, 1.307, 10.61], [4.22, 1.172, 8.855], [3.276, 1.447, 10.105], [7.399, 4.626, 5.598], [4.439, 8.884, 5.66], [8.222, 4.952, 8.045], [5.248, 6.187, 5.564], [5.843, 1.407, 9.123], [1.017, 6.368, 8.04], [5.783, 4.693, 5.982], [9.318, 7.638, 8.668], [1.045, 6.524, 13.16], [0.162, 5.751, 12.044], [6.19, 10.314, 13.551], [3.512, 1.898, 13.586], [1.728, 8.231, 14.861], [8.778, 4.847, 6.499], [5.378, 0.288, 16.541], [7.301, 9.563, 7.038], [8.658, 9.953, 6.259], [8.833, 2.597, 13.889], [3.167, 8.193, 12.662], [10.303, 7.266, 7.424], [6.97, 1.257, 11.344], [10.142, 0.188, 8.354], [4.367, 7.405, 7.729], [7.126, 2.071, 9.908], [7.586, 9.566, 8.641], [0.325, 8.695, 6.77], [10.347, 1.604, 9.122], [0.586, 2.57, 6.495], [9.092, 6.153, 12.019], [6.732, 8.081, 6.636], [9.828, 9.439, 10.577], [4.146, 7.962, 10.238], [8.864, 9.692, 20.499], [5.364, 6.97, 20.698], [1.865, 8.444, 22.084], [7.268, 0.155, 18.778], [3.606, 2.048, 22.508], [0.111, 0.607, 20.978], [5.358, 4.44, 20.502], [0.111, 5.856, 20.985], [4.368, 8.157, 15.356], [5.366, 8.443, 22.089], [3.699, 5.856, 18.834], [0.236, 4.171, 12.288], [7.112, 0.606, 20.985], [5.323, 8.214, 17.85], [7.11, 2.045, 22.513], [2.55, 0.67, 16.523], [0.114, 9.739, 22.451], [1.862, 6.969, 20.696], [9.384, 6.919, 15.823], [5.899, 9.357, 15.235], [1.861, 1.72, 20.692], [8.676, 4.422, 16.83], [8.858, 3.192, 22.089], [1.805, 10.328, 18.171], [10.496, 0.501, 18.83], [6.468, 4.304, 14.588], [5.365, 4.595, 18.217], [3.546, 3.447, 18.005], [1.859, 3.192, 22.086], [7.118, 9.739, 22.462], [2.36, 2.575, 12.626], [0.881, 3.11, 17.764], [3.614, 7.3, 22.508], [8.703, 1.482, 16.773], [5.018, 5.651, 16.548], [3.766, 7.179, 17.045], [1.447, 10.488, 14.833], [5.524, 5.95, 14.432], [0.111, 2.045, 22.509], [3.612, 5.856, 20.983], [8.863, 6.97, 20.697], [4.146, 2.022, 16.739], [1.881, 4.687, 18.285], [8.861, 1.723, 20.696], [0.029, 2.335, 13.045], [1.953, 6.076, 16.803], [3.616, 9.742, 22.46], [0.116, 7.297, 22.512], [9.413, 8.133, 17.998], [8.983, 10.124, 17.659], [5.37, 9.69, 20.503], [5.362, 1.719, 20.699], [6.805, 7.368, 15.303], [8.865, 8.443, 22.086], [7.111, 5.855, 20.986], [0.02, 5.65, 18.78], [0.35, 9.811, 16.532], [3.611, 0.606, 20.982], [7.102, 4.488, 22.463], [1.868, 9.691, 20.499], [3.189, 0.35, 13.928], [5.358, 3.194, 22.088], [3.694, 0.521, 18.813], [2.282, 8.466, 17.81], [5.442, 9.995, 18.464], [8.853, 4.442, 20.505], [7.116, 7.296, 22.514], [1.859, 4.441, 20.502], [8.81, 6.184, 17.884], [0.104, 4.488, 22.459], [3.607, 4.491, 22.46], [5.952, 2.97, 17.208], [0.698, 7.726, 16.598], [7.068, 5.724, 18.79], [3.502, 6.046, 14.053], [9.372, 2.868, 18.265], [7.771, 3.119, 15.453], [6.498, 6.643, 12.762], [0.849, 1.833, 14.728], [8.026, 9.358, 15.866], [3.845, 2.7, 14.951], [3.238, 3.414, 10.845]]}, "structure_after_r2SCAN": {"cell_angstrom": [10.5, 10.5, 28.0], "elements": "O Si O O Si O O O Si O O O Si Si O O Si O O Si Si Si O O O O O O O Si Si O O Si O Si Si O Si O O O O O O O Si O O Si O Si O Si O Si O O O Si O O O Si O O Si Si O O O O O O Hf O O Hf O Hf O Hf O O Hf O O O O O O Hf O O Hf Hf O O Hf O Hf O O O O O O Hf Hf Hf O Hf O Hf Hf O Hf O O O O Hf O O O Hf Hf O O Hf O O O Hf O O Hf O O O Hf O O O Sc O O Bi Sc O O O O Bi", "tags": "1110100111100111100000000110110111001101000010001111101001101001000010112221222212112121221121211111221121111122211211221122122112221211122212211111111111", "positions_angstrom": [[0.532, 0.118, 12.784], [8.471, 8.105, 14.997], [5.973, 6.153, 9.433], [5.727, 4.44, 7.574], [3.544, 9.048, 11.251], [9.86, 3.636, 6.174], [4.069, 10.345, 7.913], [7.747, 8.139, 10.824], [0.638, 10.246, 11.204], [6.811, 3.698, 9.854], [4.753, 10.14, 11.352], [3.89, 1.062, 5.57], [5.192, 7.603, 6.358], [5.777, 0.642, 12.142], [1.516, 4.09, 9.769], [3.252, 5.749, 9.347], [1.598, 5.665, 9.404], [2.062, 2.992, 5.923], [9.553, 6.292, 6.332], [6.739, 4.906, 8.732], [4.602, 10.347, 6.368], [10.162, 10.208, 6.8], [0.714, 2.523, 8.111], [4.682, 3.587, 5.486], [3.867, 2.398, 7.829], [8.64, 8.312, 13.406], [2.072, 9.629, 10.758], [0.279, 1.008, 6.003], [8.728, 2.022, 9.362], [8.663, 8.764, 9.654], [3.622, 2.554, 6.209], [0.908, 6.415, 10.651], [4.95, 2.01, 12.514], [7.988, 7.34, 12.224], [6.201, 0.14, 6.535], [4.479, 6.776, 9.202], [2.479, 7.332, 13.688], [0.454, 1.332, 10.611], [4.22, 1.172, 8.855], [3.253, 1.462, 10.079], [7.399, 4.626, 5.598], [4.439, 8.884, 5.66], [8.222, 4.952, 8.045], [5.248, 6.187, 5.564], [5.841, 1.424, 9.109], [1.017, 6.368, 8.04], [5.783, 4.693, 5.982], [9.318, 7.638, 8.668], [1.082, 6.675, 13.169], [0.233, 5.869, 12.054], [6.251, 10.374, 13.483], [3.62, 2.033, 13.476], [1.85, 8.395, 14.83], [8.778, 4.847, 6.499], [5.508, 0.58, 16.375], [7.301, 9.563, 7.038], [8.658, 9.953, 6.259], [8.878, 2.695, 13.703], [3.194, 8.322, 12.624], [10.303, 7.266, 7.424], [7.048, 1.236, 11.281], [10.142, 0.188, 8.354], [4.367, 7.405, 7.729], [7.144, 2.079, 9.872], [7.586, 9.566, 8.641], [0.325, 8.695, 6.77], [10.347, 1.604, 9.122], [0.586, 2.57, 6.495], [9.157, 6.245, 11.992], [6.732, 8.081, 6.636], [9.871, 9.452, 10.562], [4.157, 7.966, 10.226], [9.035, 10.046, 20.334], [5.536, 7.323, 20.534], [2.037, 8.797, 21.919], [7.43, 0.499, 18.618], [3.778, 2.401, 22.343], [0.283, 0.961, 20.813], [5.529, 4.794, 20.337], [0.283, 6.21, 20.82], [4.52, 8.272, 15.18], [5.538, 8.796, 21.924], [3.871, 6.171, 18.697], [0.329, 4.293, 12.294], [7.284, 0.959, 20.82], [5.553, 8.595, 17.556], [7.282, 2.399, 22.348], [2.677, 0.921, 16.4], [0.286, 10.092, 22.286], [2.034, 7.322, 20.532], [9.562, 7.156, 15.722], [6.026, 9.504, 15.217], [2.033, 2.073, 20.527], [8.799, 4.679, 16.642], [9.03, 3.546, 21.924], [1.973, 10.588, 18.055], [10.666, 0.806, 18.672], [6.533, 4.464, 14.49], [5.521, 4.832, 18.104], [3.685, 3.735, 17.869], [2.03, 3.545, 21.921], [7.289, 10.092, 22.297], [2.448, 2.684, 12.528], [0.993, 3.43, 17.576], [3.785, 7.653, 22.343], [8.869, 1.732, 16.584], [5.176, 5.894, 16.459], [3.931, 7.436, 16.942], [1.553, 10.645, 14.742], [5.604, 6.126, 14.366], [0.282, 2.398, 22.344], [3.784, 6.21, 20.818], [9.035, 7.323, 20.532], [4.268, 2.277, 16.611], [2.034, 4.956, 18.138], [9.033, 2.076, 20.531], [0.095, 2.426, 12.922], [2.161, 6.328, 16.661], [3.788, 10.095, 22.295], [0.287, 7.65, 22.348], [9.465, 8.398, 17.88], [9.142, 10.382, 17.536], [5.541, 10.044, 20.338], [5.534, 2.072, 20.534], [6.973, 7.517, 15.249], [9.037, 8.796, 21.921], [7.283, 6.208, 20.822], [0.208, 6.023, 18.582], [0.511, 10.004, 16.476], [3.783, 0.959, 20.817], [7.273, 4.841, 22.298], [2.04, 10.044, 20.334], [3.289, 0.498, 13.843], [5.53, 3.547, 21.923], [3.865, 0.854, 18.649], [2.479, 8.724, 17.722], [5.618, 10.337, 18.298], [9.024, 4.796, 20.34], [7.288, 7.649, 22.349], [2.03, 4.794, 20.338], [8.935, 6.437, 17.726], [0.276, 4.841, 22.294], [3.779, 4.844, 22.295], [6.09, 3.195, 17.134], [0.85, 7.923, 16.577], [7.203, 6.017, 18.636], [3.575, 6.168, 13.98], [9.495, 3.139, 18.056], [7.896, 3.32, 15.284], [6.569, 6.775, 12.71], [0.891, 1.958, 14.614], [8.183, 9.571, 15.741], [3.965, 2.892, 14.8], [3.295, 3.459, 10.727]]}, "run_times": ["melt and quench of 2 cells with the learned potential PET-MAD, 64 runs (154 atoms): 2,175 to 4,203 s each on 4 vCPUs (AMD EPYC, Intel Xeon).", "r²SCAN relaxation, 128 runs (154 atoms): 75 to 1,168 s each on 16 vCPUs (AMD EPYC, Intel Xeon).", "HSE06 single point, 4 runs (154 atoms): 345 to 671 s each on 16 vCPUs (AMD EPYC, Intel Xeon)."]}